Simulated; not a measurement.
{"formula": "KNH2", "space_group": "P2_1/m", "property": "surface energy and band edges", "of": {"face": "(1 1 0)", "termination": "H, with H at 0.30 Å and KN at 0.68 Å beneath it as cut"}, "method": {"name": "r²SCAN+rVV10 on a slab, with HSE06 for the band edges that are marked so", "program": "dft", "known_error": "In our tests on ten faces, ionisation energies were on average 0.4 eV off in HSE06 and 0.8 in r²SCAN, and up to 1.1 and 1.7 too low (MgO), and seven faces' affinities 0.3 and 0.4 eV off on average, and up to 0.9 and 1.2; the surface energy is untested."}, "notes": ["The band edges are the crystal's own, and leave out the face's states in the gap.", "Layers, chains or molecules can stay where the learned potential left them, with forces under the limit, so the outer atoms' moves are unsure.", "The cut breaks 11.3 K–N (2.91 to 3.00 Å) bonds per nm², for the two new faces together.", "The slab is bare and stoichiometric. A learned potential (PET-OMat) chose its cut and starting positions, from which r²SCAN+rVV10 relaxed it, with its middle held. A reconstruction may have been missed.", "The remaining notes are on the crystal's structure and ground state.", "The gap in r²SCAN+rVV10 is typically 20 to 30% too narrow, by our tests."], "caution": "Some of these results are doubtful; see the notes after them.", "values": {"surface_energy_J_per_m2": 0.19, "ionisation_energy_eV": 3.12, "electron_affinity_eV": 0.37, "ionisation_energy_hse06_eV": 3.72, "electron_affinity_hse06_eV": 0.04, "gap_at_face_eV": 2.38, "empty_surface_states_below_conduction_bottom_eV": 0.36, "tensile_surface_stress_averaged_over_directions_N_per_m": 0.1, "outer_atoms_move_out_from_slab_middle_A": {"H": 0.31}}, "structure": {"cell": {"a": 4.508, "b": 3.71, "c": 6.1, "beta": 95.49}, "sites": [["K", "2e", 0.2229, 0.25, 0.3088], ["N", "2e", 0.275, 0.25, 0.7665], ["H", "4f", 0.3028, 0.0377, 0.874]], "relaxed_in": "r²SCAN+rVV10", "starting_structure": "a measured one from the Crystallography Open Database", "slab": {"atoms": 48, "thickness_A": 17.2, "surface_cell": {"a": 5.84, "b": 6.1, "gamma": 94.2}}}, "ground_state": {"method": "r²SCAN+rVV10", "program": "dft", "energy_above_hull_meV_per_atom": 0, "magnetic_order": "none"}, "notes_on_the_results": {"notes": ["The lowest of the face's empty states lies only 0.73 eV under the vacuum level, and so may reach well outside the face.", "The remaining notes are on the crystal's structure and ground state.", "Its volume ends 8% smaller than in the measured structure from which it began. The calculation leaves out thermal and zero-point expansion.", "Learned potentials relaxed some other structures of this formula and put them higher, and DFT didn't calculate them, so one may still be lower."]}, "run_times": {"this_property": ["The learned potential PET-OMat, first guess at the structure, which DFT may not use (8 atoms): 9 s on 4 vCPUs (AMD EPYC).", "The learned potential PET-OMat, screening and relaxations of candidate slabs, 3 runs (at most 128 atoms): from 2.3 min (1 face) to 5.0 min (12 faces) on 16 vCPUs (AMD EPYC), summing to 9.6 min.", "r²SCAN+rVV10 relaxation in a fixed cell, 6 runs (cell with vacuum): from 9 s (24 atoms, 20 k-points, 4 steps) to 16 s (56 atoms, 9 k-points, 4 steps) on 16 vCPUs, summing to 70 s.", "r²SCAN+rVV10 single point, 7 runs (cell with vacuum): from 4 s (24 atoms, 30 k-points) to 14 s (48 atoms, 16 k-points) on 16 vCPUs (AMD EPYC), summing to 58 s.", "r²SCAN+rVV10 single point, 5 runs: from 10 s (8 atoms, 120 k-points) to 23 s (32 atoms, 6 k-points, cell with vacuum) on 4 vCPUs (Intel Xeon), summing to 68 s.", "r²SCAN+rVV10 single point with band energies, 3 runs (cell with vacuum): from 9 s (32 atoms, 30 k-points, bands at 33 k-points) to 26 s (48 atoms, 16 k-points, bands at 29 k-points) on 16 vCPUs (AMD EPYC), summing to 56 s.", "r²SCAN+rVV10 single point with band energies, 2 runs (8 atoms, bands at 1 k-point): 7 s (80 k-points) and 8 s (90 k-points) on 4 vCPUs (Intel Xeon).", "HSE06 single point with band energies (8 atoms, 90 k-points, bands at 3 k-points): 9 s on 16 vCPUs (AMD EPYC).", "HSE06 single point, 3 runs (cell with vacuum): from 14 s (24 atoms, 12 k-points) to 25 s (40 atoms, 6 k-points) on 16 vCPUs (AMD EPYC), summing to 55 s.", "Together these used 3.8 vCPU-hours.", "These runs were for 3 cuts of its faces together."]}}